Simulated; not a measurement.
{"property": "binding of a point defect to a dislocation", "host": "GaAs", "host_structure": "zinc-blende", "dislocation": "30° Shockley partial", "burgers_vector": "1/6⟨112⟩, 2.31 Å long", "line": "⟨110⟩", "glide_plane": "{111}", "core": "As core", "form": "glide set, with its core atoms paired along the line", "defect": "Si in place of As", "series": ["Substitutes for As, and its vacancy, at the 30° Shockley partial (As core) in GaAs, by defect", "Si in place of As at the dislocations of GaAs, by dislocation"], "definition": "The defect's energy in the perfect crystal less that at its best place found at the core, each over the same cell without it, so that a positive value means attraction. The defect is defined by the atoms added and removed, and may take any shape. The main value has the Fermi level at the middle of each method's own gap, and on each side the charge that HSE06 makes stable there, among those found. The cores' own bands keep their filling.", "cell": "A periodic cell of 576 atoms, 16.0 Å long along the line, has two straight dislocations of opposite sign, joined by a ribbon of intrinsic stacking fault. Each lies 19 Å from the nearest other, and the cell was strained to cancel its mean stress, except along the line. The two cores are chemically unlike, and can carry opposite charges, which shifts each one's electrostatic potential. One dislocation takes the defect.", "method": "Plane-wave PAW DFT in our DFT code, at 0 K, with no vibrations or spin–orbit coupling. Every run has a cutoff of 330 eV (the middle of its fade, and below the program's default for many elements), with our DFT code's larger frozen core for As, and Gaussian smearing of 0.01 eV. r²SCAN relaxed the structures, at its own lattice. The values in HSE06 and a dielectric-dependent r²SCAN hybrid (8.6% exact exchange, which is 1/ε∞ in r²SCAN) are single points on those. Each supercell's energy follows our DFT code's search for lower electronic states, magnetic ones included. The reference is a perfect supercell of 576 atoms with the same length along the line. Forces are under 0.02 eV/Å, at the k-point (¼, ¼, ¼). Charged cells have Kumagai and Oba's correction, with r²SCAN's static permittivity (a mean of 13.7), and the two cells are aligned by the potential at the atoms farthest from the cores. A charge counts only where our own test finds its carriers bound to the defect, and not spread through the cell or along a core. A carrier that only a hybrid's own relaxation would trap is missed.", "search": "At the core the learned potential PET-MAD made 62 relaxations, from unlike sites and from random leaps. At each charge of the main search another learned potential relaxed 42 starts. DFT relaxed 15 structures: the lowest of those and some sites picked for their strain or bonding, and at other charges its own lowest and some with a bond opened. The perfect crystal was searched likewise, with 3 in DFT.", "known_errors": "This kind of calculation missed its small check against measurements. In Si, r²SCAN binds neutral O 44% and neutral B 90% more strongly than measured, and neutral Au 53% more weakly, though measurements average over sites. A weaker check of sites, mostly against images of nitride alloys, passed with 9 of 10: in eight cases in GaN, AlN and diamond (four from one experiment) r²SCAN puts the solute on the observed side of the core, as its size alone would, and in GaN it picks the dislocation that gathers more Al, but not the one that gathers more Mg. Binding energies in other hosts, and the charge levels, are unchecked. In 15 repeats, a cell with 1.8 times the atoms changed r²SCAN's binding by 0.025 eV (3%) on average, and by up to 0.08 eV (20%) for a charged dopant in GaAs. In 5, a longer line changed it by 0.016 eV (1%) on average. In 29 random cases, two searches from different seeds, one twice as wide and neither with exchanges of atoms, gave main values within 0.05 eV in 25. For a vacancy and an interstitial in SiC they differed by 0.6 and 0.7 eV (19 and 66%). In 6 cases the energy at some charge differed by over 0.1 eV, so the other charges and the levels are less sure. On 67 bindings in 14 semiconductors, r²SCAN in VASP differed by 0.024 eV (2%) on average, and at most by 0.18 eV (43%), for Cu in InP. That leaves out five in which VASP ended in another spin state, and those in which it gave no value. In 58 tests of r²SCAN, PBEsol and RPBE on small cells, these settings gave forces within 0.5% of those at 600 eV with the default cores.", "doubts": ["A charged defect's binding here includes the electrostatic potential of a charged line, which depends on the distance to the other core, and in a real crystal on its screening."], "charge": {"at_the_core": -1, "in_the_perfect_crystal": -1}, "binding_energy_eV": {"r²SCAN": 0.61, "HSE06": 0.64, "dielectric-dependent r²SCAN hybrid": 0.65}, "agreement": "All find attraction. They span 0.04 eV, or 6% of their mean size.", "by_charge": {"+1": {"r²SCAN at the core": "leaves holes in a band", "r²SCAN in the perfect crystal": "leaves holes in a band"}, "0": {"r²SCAN at the core": "leaves holes in a band", "r²SCAN in the perfect crystal": "leaves holes in a band"}, "−1": {"r²SCAN at the core": "3 Ga + 1 As at 2.34–2.48 Å, 0.0 μB", "r²SCAN in the perfect crystal": "4 Ga at 2.37 Å, 0.0 μB", "binding_eV": {"r²SCAN": 0.61, "HSE06": 0.64}}, "−2": {"r²SCAN at the core": "3 Ga + 1 As at 2.35–2.48 Å, 1.0 μB, but not stable while the clean core is neutral, so the core itself may hold these carriers", "r²SCAN in the perfect crystal": "not calculated"}, "−3": {"r²SCAN at the core": "3 Ga + 1 As at 2.35–2.48 Å, 0.0 μB, but not stable while the clean core is neutral, so the core itself may hold these carriers", "r²SCAN in the perfect crystal": "not calculated"}}, "charge_levels": {"about": "Transitions between the charges that count, in eV above the perfect crystal's valence edge, so with no shallow, hydrogen-like ones. HSE06 has only the charges that r²SCAN makes stable in or near its gap, at the core or in the crystal. The core's are given only within the window in which the clean core stays neutral, as judged by the clean array's bands and by opening a bond to trap two carriers.", "r²SCAN": {"crystal's_gap": 0.96, "in_the_perfect_crystal": "none found", "window": [0.1, 0.65], "at_the_core": "none found", "binding_eV_with_the_Fermi_level_at_the_window's_ends": [0.61, 0.61]}, "HSE06": {"crystal's_gap": 1.36, "in_the_perfect_crystal": "none found", "window": [0.12, 0.93], "at_the_core": "none found", "binding_eV_with_the_Fermi_level_at_the_window's_ends": [0.64, 0.64]}}, "by_place": {"about": "r²SCAN's binding at each unlike place that it relaxed, with the charge −1 there and in the perfect crystal.", "columns": ["x from the core's middle (Å)", "y", "the clean site's volume (% over the crystal's)", "nearest atoms", "binding (eV)"], "rows": [[-0.2, -1.0, 5.3, "3 Ga + 1 As at 2.34–2.48 Å", 0.61], [-0.2, -1.0, 4.6, "3 Ga + 1 As at 2.34–2.48 Å", 0.61], [0.9, -4.0, 1.9, "4 Ga at 2.36–2.40 Å", 0.22], [-2.0, 2.4, 6.4, "4 Ga at 2.40–2.42 Å", 0.22], [9.7, 9.0, 0.1, "4 Ga at 2.37–2.38 Å", 0.02, "between the dislocations"], [1.0, -4.3, -4.8, "4 Ga at 2.33–2.36 Å", 0.02]]}, "structures_in_r²SCAN": {"about": "Of the main states. Atoms are given in Å from the guest, with z along the line, and at the core y normal to {111}. The crystal's nearest neighbours are 2.45 Å apart. A Löwdin charge depends on its basis, and suits only a comparison of the two places.", "clean_core": {"period_ang": 8.02, "in_8.02_ang_of_line": {"rings_of_3_4_5_or_7_atoms": {"5": 3}, "atoms_without_their_four_usual_neighbours": {"As bonded to 1 As and 3 Ga": 2}}, "shortest_and_longest_bonds_ang": {"Ga–As": [2.4, 2.56], "As–As": [2.53, 2.53]}, "least_and_greatest_bond_angle_deg": [91, 124]}, "at_the_core": {"ang_from_the_core's_middle": 1.0, "side": "the extra half-plane's (compressed)", "clean_site's_Voronoi_volume_percent_over_the_crystal's": 5.3, "clean_site's_neighbours": {"As": 1, "Ga": 3}, "electron's_potential_energy_at_the_clean_site_over_the_far_atoms'_eV": -0.57, "nearest_atoms": "3 Ga + 1 As at 2.34–2.48 Å", "ang_off_its_site": 0.01, "host_atoms_that_moved_over_0.3_bonds": 0, "Lowdin_charge_e": 0.05, "moment_added_to_the_cell_muB": 0.0, "charge_correction_eV": 0.05, "atoms": ["Si 0.00 0.00 0.00", "Ga 2.11 0.98 0.32", "Ga -0.03 -2.30 0.65", "Ga -1.97 1.00 0.98", "As -0.05 0.01 -2.48", "As -3.43 0.20 -0.88", "As 1.17 -3.28 -1.27", "Ga -2.21 1.03 -2.83", "As 3.39 0.17 -1.60", "As 1.86 3.42 -0.07", "Ga -0.05 -2.36 -3.14", "As 3.17 0.19 2.43", "As -2.31 -3.15 0.91", "Ga 2.02 0.98 -3.49", "As -1.79 3.44 1.52", "As 1.05 -3.05 2.72", "Ga -3.47 -2.27 -1.03", "Ga 3.39 -2.29 -1.47", "As -3.16 0.19 3.03"]}, "in_the_perfect_crystal": {"nearest_atoms": "4 Ga at 2.37 Å", "ang_off_its_site": 0.0, "host_atoms_that_moved_over_0.3_bonds": 0, "Lowdin_charge_e": -0.07, "moment_added_to_the_cell_muB": 0.0, "charge_correction_eV": 0.05, "atoms": ["Si 0.00 0.00 0.00", "Ga -1.12 0.79 -1.94", "Ga -1.12 0.79 1.94", "Ga 0.00 -2.37 0.00", "Ga 2.24 0.79 0.00", "As -0.01 0.01 4.00", "As 1.15 -3.28 1.99", "As -0.01 0.01 -4.00", "As 3.47 0.01 1.99", "As 2.32 3.26 0.00", "As -1.16 3.26 2.01", "As -2.30 -3.28 0.00", "As 1.15 -3.28 -1.99", "As -3.46 0.01 2.01", "As -3.46 0.01 -2.01", "As 3.47 0.01 -1.99", "As -1.16 3.26 -2.01"]}}, "run_times": ["r²SCAN relaxation of the host alone in the dipole's cell, with a search for lower electronic states, in our DFT code (576 atoms): 48 s on one H200.", "a search of a defect's sites and shapes, with the learned potential PET-MAD, 2 runs (576 atoms): 182 to 222 s each on 16 vCPUs (AMD EPYC).", "r²SCAN relaxation of the defect in the dipole's cell, with a search for lower electronic states, in our DFT code, 15 runs (576 atoms): 42 to 111 s each on one H200.", "relaxations with a learned potential, and not DFT, 8 runs (576 atoms): 4 to 10 s each on one shared H100.", "r²SCAN relaxation of the host after the guest has left, in the dipole's cell, with a search for lower electronic states, in our DFT code (576 atoms): 47 s on one H200.", "HSE06 single point of the defect in the dipole's cell, with a search for lower electronic states, in our DFT code (576 atoms): 87 s on one H200.", "HSE06 single point of the host alone in the dipole's cell, with a search for lower electronic states, in our DFT code (576 atoms): 93 s on one H100.", "HSE06 single point of the defect in the dipole's cell, with a search for lower electronic states, in our DFT code (576 atoms): 95 s on one H100.", "r²SCAN relaxation of carriers that the clean core traps, in the dipole's cell, with a search for lower electronic states, in our DFT code (576 atoms): 52 s on one H200.", "r²SCAN relaxation of carriers that the clean core traps, in the dipole's cell, with a search for lower electronic states, in our DFT code (576 atoms): 54 s on one H100.", "HSE06 single point of carriers that the clean core traps, in the dipole's cell, with a search for lower electronic states, in our DFT code (576 atoms): 89 s on one H200.", "dielectric-dependent r²SCAN hybrid single point of the defect in the dipole's cell, with a search for lower electronic states, in our DFT code (576 atoms): 120 s on one H200.", "dielectric-dependent r²SCAN hybrid single point of the host alone in the dipole's cell, with a search for lower electronic states, in our DFT code (576 atoms): 113 s on one H200.", "r²SCAN relaxation of the host alone in the perfect supercell, with a search for lower electronic states, in our DFT code (576 atoms): 41 s on one H100.", "r²SCAN relaxation of the defect in the perfect supercell, with a search for lower electronic states, in our DFT code, 2 runs (576 atoms): 43 to 92 s each on one H200.", "r²SCAN relaxation of the defect in the perfect supercell, with a search for lower electronic states, in our DFT code (576 atoms): 58 s on one H100.", "HSE06 single point of the defect in the perfect supercell, with a search for lower electronic states, in our DFT code (576 atoms): 86 s on one H200.", "HSE06 single point of the host alone in the perfect supercell, with a search for lower electronic states, in our DFT code (576 atoms): 87 s on one H200.", "dielectric-dependent r²SCAN hybrid single point of the defect in the perfect supercell, with a search for lower electronic states, in our DFT code (576 atoms): 121 s on one H200.", "dielectric-dependent r²SCAN hybrid single point of the host alone in the perfect supercell, with a search for lower electronic states, in our DFT code (576 atoms): 114 s on one H200."]}